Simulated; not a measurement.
{"formula": "NaUP3O11", "space_group": "P2_1/c", "property": "Bader charges", "method": {"name": "r²SCAN, with Bader's analysis of the density", "program": "our DFT code", "known_error": "In our tests on over 100 crystals, our DFT code's and VASP's mean charges of an element differed by 0.01 e in the median, and by about 0.3 e at most, in perchlorates, where our DFT code's match a calculation with all the electrons."}, "notes": ["Sites are numbered by element in the order of the structure's list, and are given only where an element's atoms differ by 0.05 e or more.", "A Bader charge is not an oxidation state: in a salt it's usually smaller, and in an alloy it also counts how the atoms share the space.", "Our own script averages the atoms' charges, and gives any maximum of the density on a bond between two like atoms of a non-metal or metalloid to those atoms.", "The values leave out spin–orbit coupling.", "The remaining notes are on the crystal's structure and ground state.", "Where empty 5f levels set the gap, that in r²SCAN can be far narrower than a hybrid functional's, and we haven't tested it against measurement.", "With spin–orbit coupling a gap in r²SCAN is usually too narrow, so it needn't be nearer the real one than the gap without."], "caution": "The crystal's structure or ground state is in some doubt; see the notes after the results.", "values": {"mean_charges_e": {"Na": 0.91, "U": 3.16, "P": 3.88, "O": -1.43}, "charges_of_unlike_sites_e": {"O1": -1.51, "O2": -1.56, "O3": -1.6, "O4": -1.5, "O5": -1.6, "O6": -1.6, "O7": -1.52, "O8": -0.87, "O9": -1.52, "O10": -0.96, "O11": -1.5}, "mean_basin_volumes_Å3": {"Na": 9.3, "U": 14.5, "P": 2.9, "O": 17.0}}, "structure": {"cell": {"a": 7.068, "b": 13.495, "c": 9.758, "beta": 105.23}, "sites": [["Na", "4e", 0.2506, 0.0208, 0.0662], ["U", "4e", 0.3803, 0.152, 0.7538], ["P", "4e", 0.0234, 0.6678, 0.3077], ["P", "4e", 0.1594, 0.6281, 0.841], ["P", "4e", 0.3109, 0.6141, 0.1542], ["O", "4e", 0.0494, 0.0956, 0.705], ["O", "4e", 0.0478, 0.587, 0.4124], ["O", "4e", 0.0965, 0.6352, 0.1718], ["O", "4e", 0.1763, 0.2103, 0.2512], ["O", "4e", 0.1725, 0.7439, 0.8752], ["O", "4e", 0.2615, 0.5815, 0.9921], ["O", "4e", 0.2851, 0.6029, 0.7442], ["O", "4e", 0.3493, 0.1703, 0.5705], ["O", "4e", 0.4021, 0.5265, 0.2397], ["O", "4e", 0.4178, 0.1228, 0.9382], ["O", "4e", 0.4225, 0.7085, 0.1784]], "relaxed_in": "r²SCAN", "starting_structure": "a calculated one from the Materials Project"}, "ground_state": {"method": "r²SCAN", "program": "our DFT code", "energy_above_hull_meV_per_atom": 0, "magnetic_order": "none"}, "notes_on_the_results": {"notes": ["The basins leave out 2% of the cell, where the density is under 0.001 electrons per bohr³.", "The remaining notes are on the crystal's structure and ground state.", "The ground state's band edges weren't searched for again with spin–orbit coupling, so its gap with that may be too wide."]}, "run_times": {"this_property": ["Our DFT code, r²SCAN single point with Bader charges (64 atoms, 48 k-points): 93 s on 16 vCPUs (Intel Xeon)."]}}